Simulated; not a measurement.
{"material": "monolayer WSe₂ on ZrN(100)", "family": "contacts to monolayer semiconductors", "design": {"channel": "WSe2", "contact": "ZrN", "face": null}, "system": "monolayer WSe₂ on ZrN(100)", "channel": "WSe₂", "contact": "ZrN", "contact_structure": "rock salt", "contact_face": "(100)", "method": "One unstrained sheet on a slab of the contact, relaxed in r²SCAN+rVV10 by our DFT code, with 0.1 eV of Gaussian smearing, from a structure that the learned potential PET-MAD had chosen and relaxed. The free sheet's HSE06 band edges, with spin–orbit shifts from r²SCAN in VASP, are placed by the electrostatic potential at the sheet's innermost atoms. The values are the cells' weighted mean.", "check_against_measurements": {"summary": "Against published spectra of 18 monolayers on clean conductors (such as those of Bruix et al.), hole barriers were 0.20 eV off (root mean square, and 0.64 at worst), and the change from one channel to another 0.13 eV off, while three monolayer transistors' electron barriers (Xing et al. and Liu et al.) were 0.16 to 0.63 eV under the calculated ones. The change from one contact to another is much less sure: in those spectra it was 0.23 eV off, no better than predicting no change (0.20), and in devices, mostly of thicker flakes that were calculated as one sheet, it was 0.34 eV off against 0.42, a gain that rests on one laboratory's series, with only 5 of 14 large calculated changes measured at half their size or more. One more measured contact gave no result, as its relaxation didn't settle. A later comparison, with one spectrum each of MoSSe, WSSe, PtTe₂, phosphorene, arsenene and PbI₂ (such as that of Sakano et al.), was worse: their hole barriers were 0.38 eV off (0.73 for phosphorene), and a change of channel 0.41 eV, against 0.73 for predicting none. Beyond those, only the dichalcogenides of Mo and W, PtSe₂, InSe and GaSe were compared. The other properties, the metallic compounds and most of the other contacts weren't.", "properties": {"electron barrier": {"bar": "missed, with an error of 0.23 eV in a change of contact in spectra, against 0.20 for predicting no change, though it met the bar in devices and, over all the spectra, for a change of channel", "least_change_taken_as_resolved": "0.45 eV"}, "hole barrier": {"bar": "missed, with an error of 0.23 eV in a change of contact in spectra, against 0.20 for predicting no change, though it met the bar in devices and, over all the spectra, for a change of channel", "least_change_taken_as_resolved": "0.45 eV"}}, "failed": {"a barrier's change between two contacts, against spectra": "an error in a change of 0.23 eV, against a bar of 0.40 and 0.20 for predicting no change, though it beat that against devices"}}, "limits": "This is an ideal, clean and static contact to an undoped sheet, unlike a metal that is evaporated straight onto one. The free sheet's edges are moved rigidly, which leaves out the contact's screening of the gap and the mixing of their states. Barriers read from transistors can be far lower. Only pure Fe, Co and Ni have spin, and no charge density wave is looked for, though a contact's free top layer can relax into one. The sheet can shift one thin slab's work function by up to about 0.3 eV.", "caution": "Some of these results are doubtful; see the notes after them.", "definitions": "The electron barrier is the sheet's conduction edge less the Fermi level, and the hole barrier the Fermi level less its valence edge. The spacing is between the two facing planes of atoms. The work of separation parts the two without letting either relax.", "free_sheet": {"structure": "2H", "lattice_A": [3.299, 3.299], "ionisation_energy_eV": 5.229, "electron_affinity_eV": 3.48}, "values": {"electron_barrier_eV": 0.238, "hole_barrier_eV": 1.512, "work_function_of_slab_underside_eV": 2.206, "vacuum_level_change_on_adding_sheet_eV": 1.553, "rigid_work_of_separation_J_per_m2": 0.882, "spacing_between_outer_planes_A": 3.03}, "cells": [{"contact_thickness": "4 planes", "contact_strains": [0.0193, 0.0088], "area_A2": 75.39, "weight": 0.5, "values": {"electron_barrier_eV": 0.233, "hole_barrier_eV": 1.516, "work_function_of_slab_underside_eV": 2.152, "vacuum_level_change_on_adding_sheet_eV": 1.61, "rigid_work_of_separation_J_per_m2": 0.903, "spacing_between_outer_planes_A": 3.028}, "largest_force_eV_per_A": 0.039, "structure_from_learned_potential": {"cell_A": [[3.299, 0.0, 0.0], [0.0, 22.855, 0.0], [0.0, 0.0, 27.501]], "symbols": ["W", "Se", "Se", "W", "Se", "Se", "W", "Se", "Se", "W", "Se", "Se", "W", "Se", "Se", "W", "Se", "Se", "W", "Se", "Se", "W", "Se", "Se", "Zr", "Zr", "Zr", "Zr", "Zr", "Zr", "Zr", "N", "N", "N", "N", "N", "N", "N", "Zr", "Zr", "Zr", "Zr", "Zr", "Zr", "Zr", "N", "N", "N", "N", "N", "N", "N", "Zr", "Zr", "Zr", "Zr", "Zr", "Zr", "Zr", "N", "N", "N", "N", "N", "N", "N", "Zr", "Zr", "Zr", "Zr", "Zr", "Zr", "Zr", "N", "N", "N", "N", "N", "N", "N"], "positions_A": [[2.416, 12.362, 18.819], [2.431, 14.311, 20.429], [2.447, 14.189, 17.092], [4.081, 15.194, 18.713], [4.061, 17.168, 20.294], [4.043, 17.008, 16.957], [2.408, 18.04, 18.577], [2.432, 20.003, 20.182], [2.452, 19.898, 16.863], [4.084, 20.919, 18.493], [4.06, 22.848, 20.14], [4.042, 22.832, 16.825], [2.408, 23.813, 18.477], [2.435, 25.692, 20.175], [2.456, 25.774, 16.86], [4.088, 26.703, 18.538], [4.062, 28.525, 20.3], [4.046, 28.689, 16.965], [2.408, 29.554, 18.674], [2.429, 31.379, 20.441], [2.443, 31.52, 17.108], [4.08, 32.389, 18.804], [4.068, 34.272, 20.501], [4.055, 34.285, 17.159], [-0.03, 19.598, 13.86], [0.026, 16.34, 13.862], [-0.009, 13.066, 13.854], [-0.007, 9.786, 13.854], [0.026, 6.514, 13.863], [-0.032, 3.255, 13.861], [0.032, 0.0, 13.861], [1.652, 21.232, 13.863], [1.66, 17.975, 13.883], [1.642, 14.707, 13.901], [1.662, 11.427, 13.907], [1.644, 8.147, 13.906], [1.66, 4.879, 13.894], [1.645, 1.626, 13.867], [1.649, 21.222, 11.601], [1.649, 17.957, 11.601], [1.649, 14.692, 11.601], [1.649, 11.427, 11.601], [1.649, 8.162, 11.601], [1.649, 4.897, 11.601], [1.649, 1.632, 11.601], [0.0, 0.0, 11.705], [0.0, 19.59, 11.705], [0.0, 16.325, 11.705], [0.0, 13.06, 11.705], [0.0, 9.795, 11.705], [0.0, 6.53, 11.705], [0.0, 3.265, 11.705], [0.0, 0.0, 9.375], [0.0, 19.59, 9.375], [0.0, 16.325, 9.375], [0.0, 13.06, 9.375], [0.0, 9.795, 9.375], [0.0, 6.53, 9.375], [0.0, 3.265, 9.375], [1.649, 1.632, 9.304], [1.649, 21.222, 9.304], [1.649, 17.957, 9.304], [1.649, 14.692, 9.304], [1.649, 11.427, 9.304], [1.649, 8.162, 9.304], [1.649, 4.897, 9.304], [1.649, 1.632, 7.182], [1.649, 21.222, 7.182], [1.649, 17.957, 7.182], [1.649, 14.692, 7.182], [1.649, 11.427, 7.182], [1.649, 8.162, 7.182], [1.649, 4.897, 7.182], [0.0, 3.265, 7.0], [0.0, 0.0, 7.0], [0.0, 19.59, 7.0], [0.0, 16.325, 7.0], [0.0, 13.06, 7.0], [0.0, 9.795, 7.0], [0.0, 6.53, 7.0]]}, "structure_after_dft": {"cell_A": [[3.299, 0.0, 0.0], [0.0, 22.855, 0.0], [0.0, 0.0, 27.501]], "symbols": ["W", "Se", "Se", "W", "Se", "Se", "W", "Se", "Se", "W", "Se", "Se", "W", "Se", "Se", "W", "Se", "Se", "W", "Se", "Se", "W", "Se", "Se", "Zr", "Zr", "Zr", "Zr", "Zr", "Zr", "Zr", "N", "N", "N", "N", "N", "N", "N", "Zr", "Zr", "Zr", "Zr", "Zr", "Zr", "Zr", "N", "N", "N", "N", "N", "N", "N", "Zr", "Zr", "Zr", "Zr", "Zr", "Zr", "Zr", "N", "N", "N", "N", "N", "N", "N", "Zr", "Zr", "Zr", "Zr", "Zr", "Zr", "Zr", "N", "N", "N", "N", "N", "N", "N"], "positions_A": [[2.434, 12.366, 18.765], [2.451, 14.325, 20.362], [2.464, 14.186, 17.011], [4.1, 15.206, 18.648], [4.076, 17.182, 20.222], [4.057, 17.008, 16.864], [2.426, 18.041, 18.504], [2.461, 20.014, 20.102], [2.481, 19.909, 16.782], [4.111, 20.944, 18.422], [4.078, 22.857, 20.082], [4.06, 22.851, 16.747], [2.428, 23.812, 18.418], [2.459, 25.695, 20.118], [2.479, 25.79, 16.804], [4.109, 26.726, 18.496], [4.08, 28.535, 20.262], [4.062, 28.704, 16.901], [2.429, 29.557, 18.636], [2.451, 31.387, 20.393], [2.464, 31.527, 17.046], [4.102, 32.399, 18.761], [4.084, 34.286, 20.448], [4.074, 34.287, 17.087], [-0.039, 19.601, 13.876], [0.033, 16.342, 13.878], [-0.01, 13.069, 13.869], [-0.017, 9.786, 13.867], [0.034, 6.512, 13.875], [-0.037, 3.254, 13.875], [0.036, 0.001, 13.872], [1.645, 21.227, 13.869], [1.656, 17.97, 13.876], [1.643, 14.702, 13.884], [1.656, 11.426, 13.892], [1.644, 8.15, 13.89], [1.654, 4.881, 13.881], [1.648, 1.624, 13.873], [1.649, 21.222, 11.612], [1.649, 17.957, 11.612], [1.649, 14.692, 11.612], [1.649, 11.427, 11.612], [1.649, 8.162, 11.612], [1.649, 4.897, 11.612], [1.649, 1.632, 11.612], [0.0, 0.0, 11.732], [0.0, 19.59, 11.732], [0.0, 16.325, 11.732], [0.0, 13.06, 11.732], [0.0, 9.795, 11.732], [0.0, 6.53, 11.732], [0.0, 3.265, 11.732], [0.0, 0.0, 9.423], [0.0, 19.59, 9.423], [0.0, 16.325, 9.423], [0.0, 13.06, 9.423], [0.0, 9.795, 9.423], [0.0, 6.53, 9.423], [0.0, 3.265, 9.423], [1.649, 1.632, 9.32], [1.649, 21.222, 9.32], [1.649, 17.957, 9.32], [1.649, 14.692, 9.32], [1.649, 11.427, 9.32], [1.649, 8.162, 9.32], [1.649, 4.897, 9.32], [1.649, 1.632, 7.219], [1.649, 21.222, 7.219], [1.649, 17.957, 7.219], [1.649, 14.692, 7.219], [1.649, 11.427, 7.219], [1.649, 8.162, 7.219], [1.649, 4.897, 7.219], [0.0, 3.265, 7.079], [0.0, 0.0, 7.079], [0.0, 19.59, 7.079], [0.0, 16.325, 7.079], [0.0, 13.06, 7.079], [0.0, 9.795, 7.079], [0.0, 6.53, 7.079]]}}, {"contact_thickness": "5 planes", "contact_strains": [0.0193, 0.0088], "area_A2": 75.39, "weight": 0.5, "values": {"electron_barrier_eV": 0.242, "hole_barrier_eV": 1.507, "work_function_of_slab_underside_eV": 2.26, "vacuum_level_change_on_adding_sheet_eV": 1.497, "rigid_work_of_separation_J_per_m2": 0.861, "spacing_between_outer_planes_A": 3.032}, "largest_force_eV_per_A": 0.037, "structure_from_learned_potential": {"cell_A": [[3.299, 0.0, 0.0], [0.0, 22.855, 0.0], [0.0, 0.0, 29.809]], "symbols": ["W", "Se", "Se", "W", "Se", "Se", "W", "Se", "Se", "W", "Se", "Se", "W", "Se", "Se", "W", "Se", "Se", "W", "Se", "Se", "W", "Se", "Se", "Zr", "Zr", "Zr", "Zr", "Zr", "Zr", "Zr", "N", "N", "N", "N", "N", "N", "N", "Zr", "Zr", "Zr", "Zr", "Zr", "Zr", "Zr", "N", "N", "N", "N", "N", "N", "N", "Zr", "Zr", "Zr", "Zr", "Zr", "Zr", "Zr", "N", "N", "N", "N", "N", "N", "N", "Zr", "Zr", "Zr", "Zr", "Zr", "Zr", "Zr", "N", "N", "N", "N", "N", "N", "N", "Zr", "Zr", "Zr", "Zr", "Zr", "Zr", "Zr", "N", "N", "N", "N", "N", "N", "N"], "positions_A": [[2.39, 12.359, 21.126], [2.406, 14.31, 22.734], [2.42, 14.186, 19.399], [4.056, 15.193, 21.018], [4.038, 17.168, 22.596], [4.02, 17.003, 19.258], [2.386, 18.037, 20.877], [2.411, 20.003, 22.479], [2.431, 19.894, 19.161], [4.063, 20.918, 20.79], [4.038, 22.847, 22.435], [4.02, 22.83, 19.121], [2.386, 23.812, 20.773], [2.413, 25.69, 22.47], [2.433, 25.774, 19.157], [4.065, 26.703, 20.834], [4.038, 28.522, 22.599], [4.021, 28.691, 19.264], [2.384, 29.552, 20.975], [2.402, 31.375, 22.745], [2.415, 31.521, 19.414], [4.053, 32.389, 21.11], [4.042, 34.271, 22.809], [4.029, 34.285, 19.465], [-0.031, 19.598, 16.154], [0.025, 16.34, 16.157], [-0.008, 13.066, 16.147], [-0.006, 9.786, 16.147], [0.026, 6.513, 16.158], [-0.032, 3.255, 16.155], [0.033, -0.0, 16.156], [1.653, 21.232, 16.165], [1.659, 17.975, 16.184], [1.642, 14.708, 16.205], [1.661, 11.427, 16.212], [1.644, 8.146, 16.209], [1.659, 4.878, 16.197], [1.646, 1.625, 16.166], [1.649, 21.222, 13.912], [1.649, 17.957, 13.912], [1.649, 14.692, 13.912], [1.649, 11.427, 13.912], [1.649, 8.162, 13.912], [1.649, 4.897, 13.912], [1.649, 1.632, 13.912], [0.0, 0.0, 13.974], [0.0, 19.59, 13.974], [0.0, 16.325, 13.974], [0.0, 13.06, 13.974], [0.0, 9.795, 13.974], [0.0, 6.53, 13.974], [0.0, 3.265, 13.974], [0.0, 0.0, 11.639], [0.0, 19.59, 11.639], [0.0, 16.325, 11.639], [0.0, 13.06, 11.639], [0.0, 9.795, 11.639], [0.0, 6.53, 11.639], [0.0, 3.265, 11.639], [1.649, 1.632, 11.638], [1.649, 21.222, 11.638], [1.649, 17.957, 11.638], [1.649, 14.692, 11.638], [1.649, 11.427, 11.638], [1.649, 8.162, 11.638], [1.649, 4.897, 11.638], [1.649, 1.632, 9.37], [1.649, 21.222, 9.37], [1.649, 17.957, 9.37], [1.649, 14.692, 9.37], [1.649, 11.427, 9.37], [1.649, 8.162, 9.37], [1.649, 4.897, 9.37], [0.0, 3.265, 9.335], [0.0, 0.0, 9.335], [0.0, 19.59, 9.335], [0.0, 16.325, 9.335], [0.0, 13.06, 9.335], [0.0, 9.795, 9.335], [0.0, 6.53, 9.335], [0.0, 3.265, 7.188], [0.0, 0.0, 7.188], [0.0, 19.59, 7.188], [0.0, 16.325, 7.188], [0.0, 13.06, 7.188], [0.0, 9.795, 7.188], [0.0, 6.53, 7.188], [1.649, 4.897, 7.0], [1.649, 1.632, 7.0], [1.649, 21.222, 7.0], [1.649, 17.957, 7.0], [1.649, 14.692, 7.0], [1.649, 11.427, 7.0], [1.649, 8.162, 7.0]]}, "structure_after_dft": {"cell_A": [[3.299, 0.0, 0.0], [0.0, 22.855, 0.0], [0.0, 0.0, 29.809]], "symbols": ["W", "Se", "Se", "W", "Se", "Se", "W", "Se", "Se", "W", "Se", "Se", "W", "Se", "Se", "W", "Se", "Se", "W", "Se", "Se", "W", "Se", "Se", "Zr", "Zr", "Zr", "Zr", "Zr", "Zr", "Zr", "N", "N", "N", "N", "N", "N", "N", "Zr", "Zr", "Zr", "Zr", "Zr", "Zr", "Zr", "N", "N", "N", "N", "N", "N", "N", "Zr", "Zr", "Zr", "Zr", "Zr", "Zr", "Zr", "N", "N", "N", "N", "N", "N", "N", "Zr", "Zr", "Zr", "Zr", "Zr", "Zr", "Zr", "N", "N", "N", "N", "N", "N", "N", "Zr", "Zr", "Zr", "Zr", "Zr", "Zr", "Zr", "N", "N", "N", "N", "N", "N", "N"], "positions_A": [[2.419, 12.359, 21.073], [2.434, 14.328, 22.66], [2.446, 14.18, 19.322], [4.082, 15.214, 20.946], [4.059, 17.19, 22.51], [4.04, 16.994, 19.148], [2.408, 18.02, 20.782], [2.451, 20.017, 22.356], [2.473, 19.899, 19.065], [4.103, 20.968, 20.684], [4.063, 22.861, 22.353], [4.043, 22.853, 19.002], [2.41, 23.79, 20.678], [2.449, 25.69, 22.37], [2.47, 25.794, 19.084], [4.1, 26.751, 20.765], [4.066, 28.533, 22.549], [4.047, 28.722, 19.176], [2.413, 29.55, 20.92], [2.435, 31.379, 22.684], [2.446, 31.533, 19.352], [4.085, 32.407, 21.062], [4.069, 34.284, 22.757], [4.06, 34.291, 19.394], [-0.051, 19.602, 16.143], [0.04, 16.342, 16.144], [-0.011, 13.068, 16.134], [-0.02, 9.786, 16.132], [0.044, 6.514, 16.144], [-0.052, 3.253, 16.144], [0.051, 0.002, 16.138], [1.646, 21.224, 16.17], [1.655, 17.971, 16.18], [1.647, 14.703, 16.186], [1.654, 11.428, 16.195], [1.645, 8.151, 16.192], [1.654, 4.879, 16.182], [1.648, 1.623, 16.174], [1.649, 21.222, 13.918], [1.649, 17.957, 13.918], [1.649, 14.692, 13.918], [1.649, 11.427, 13.918], [1.649, 8.162, 13.918], [1.649, 4.897, 13.918], [1.649, 1.632, 13.918], [0.0, 0.0, 13.946], [0.0, 19.59, 13.946], [0.0, 16.325, 13.946], [0.0, 13.06, 13.946], [0.0, 9.795, 13.946], [0.0, 6.53, 13.946], [0.0, 3.265, 13.946], [0.0, 0.0, 11.643], [0.0, 19.59, 11.643], [0.0, 16.325, 11.643], [0.0, 13.06, 11.643], [0.0, 9.795, 11.643], [0.0, 6.53, 11.643], [0.0, 3.265, 11.643], [1.649, 1.632, 11.65], [1.649, 21.222, 11.65], [1.649, 17.957, 11.65], [1.649, 14.692, 11.65], [1.649, 11.427, 11.65], [1.649, 8.162, 11.65], [1.649, 4.897, 11.65], [1.649, 1.632, 9.384], [1.649, 21.222, 9.384], [1.649, 17.957, 9.384], [1.649, 14.692, 9.384], [1.649, 11.427, 9.384], [1.649, 8.162, 9.384], [1.649, 4.897, 9.384], [0.0, 3.265, 9.365], [0.0, 0.0, 9.365], [0.0, 19.59, 9.365], [0.0, 16.325, 9.365], [0.0, 13.06, 9.365], [0.0, 9.795, 9.365], [0.0, 6.53, 9.365], [0.0, 3.265, 7.212], [0.0, 0.0, 7.212], [0.0, 19.59, 7.212], [0.0, 16.325, 7.212], [0.0, 13.06, 7.212], [0.0, 9.795, 7.212], [0.0, 6.53, 7.212], [1.649, 4.897, 7.05], [1.649, 1.632, 7.05], [1.649, 21.222, 7.05], [1.649, 17.957, 7.05], [1.649, 14.692, 7.05], [1.649, 11.427, 7.05], [1.649, 8.162, 7.05]]}}], "notes_on_the_results": {"notes": ["in the slab's own method the sheet's conduction edge lies at +0.07 eV from the Fermi level, so with 0.1 eV of smearing electrons enter that band and hold the Fermi level there; the electron barrier uses HSE06's edge with its spin–orbit shift, which lies at +0.16 eV from that one", "some of the sheet's atoms lie about a bond's length from the contact's, so mixed states may lie in its gap"]}, "run_times": ["starting structure from the learned potential PET-MAD, 2 runs (80 to 94 atoms): 66 to 81 s each on 16 vCPUs (AMD EPYC).", "r²SCAN+rVV10 relaxation in our DFT code, 2 runs (80 to 94 atoms): 809 to 1,137 s each on 16 vCPUs (AMD EPYC).", "r²SCAN+rVV10 single point in our DFT code, 2 runs (80 to 94 atoms): 169 to 203 s each on 60 vCPUs (AMD EPYC).", "r²SCAN+rVV10 single points on the whole and its two parts in our DFT code, 2 runs (80 to 94 atoms): 257 to 1,652 s each on 16 vCPUs (AMD EPYC, Intel Xeon)."]}